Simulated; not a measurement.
{"formula": "Ba3Zn8In3", "space_group": "Immm", "property": "electric field gradients and quadrupole couplings", "method": {"name": "r²SCAN", "program": "dft", "known_error": "In our tests on 74 crystals, 83 quadrupole couplings of various elements lay typically 10% from the measured ones, and within 25% four times in five, though small ones can be far off."}, "notes": ["The gradients are for atoms at rest. Vzz is the tensor's principal value of largest size. A coupling is the size of eQVzz/h, for the isotope's tabulated quadrupole moment Q (Stone, IAEA, INDC(NDS)-0833, 2021). A site's number counts its element's sites in the structure's order.", "Spin–orbit coupling is left out, which can move the gradients at and beside In. In our tests it moved some heavy elements' by next to nothing, and Bi's in Bi₂Se₃ by over half."], "caution": "Some of these results are doubtful; see the notes after them.", "values": {"sites": {"Ba1": {"Vzz_1e21_V_per_m2": -5.02, "asymmetry": 0.54, "isotope": "137Ba", "quadrupole_coupling_size_MHz": 28.6, "highest_NQR_line_MHz": 15.0}, "Ba2": {"Vzz_1e21_V_per_m2": -3.73, "asymmetry": 0.42, "isotope": "137Ba", "quadrupole_coupling_size_MHz": 21.3, "highest_NQR_line_MHz": 11.0}, "Zn1": {"Vzz_1e21_V_per_m2": -2.54, "asymmetry": 0.3, "isotope": "67Zn", "quadrupole_coupling_size_MHz": 7.51, "highest_NQR_line_MHz": 2.21}, "Zn2": {"Vzz_1e21_V_per_m2": 2.19, "asymmetry": 0.72, "isotope": "67Zn", "quadrupole_coupling_size_MHz": 6.46, "highest_NQR_line_MHz": 1.79}, "In1": {"Vzz_1e21_V_per_m2": -7.13, "asymmetry": 0.85, "Vzz_axis": "along c", "isotope": "115In", "quadrupole_coupling_size_MHz": 133, "highest_NQR_line_MHz": 20.8}, "In2": {"Vzz_1e21_V_per_m2": -6.19, "asymmetry": 0.43, "Vzz_axis": "along c", "isotope": "115In", "quadrupole_coupling_size_MHz": 115, "highest_NQR_line_MHz": 19.0}}}, "structure": {"cell": {"a": 4.77, "b": 9.715, "c": 14.476}, "sites": [["Ba", "2a", 0, 0, 0], ["Ba", "4i", 0, 0, 0.3019], ["Zn", "8l", 0, 0.2672, 0.1525], ["Zn", "8l", 0, 0.3628, 0.3346], ["In", "2d", 0.5, 0, 0.5], ["In", "4h", 0, 0.2119, 0.5]], "relaxed_in": "r²SCAN", "starting_structure": "a calculated one from the Alexandria database"}, "ground_state": {"method": "r²SCAN", "program": "dft", "energy_above_hull_meV_per_atom": 139, "magnetic_order": "none"}, "notes_on_the_results": {"notes": ["By Löwdin's projections, In1's p orbital along the axis of Vzz holds 0.97 electrons, and the two across it 0.71 each on average; In2's p orbital along the axis of Vzz holds 0.97 electrons, and the two across it 0.77 each on average. These counts move charge from anions to cations, so they compare only between sites with like neighbours, and to about 0.03 electron. In our tests such counts followed large changes of a gradient, but not always those of about 10%.", "At Ba1, Ba2, Zn1 and Zn2, a coarser mesh of k-points may change the gradient by up to a quarter, or by 0.04 × 10²¹ V/m² where it is small.", "Where the asymmetry is near 1, Vzz's sign and axis say little."]}, "run_times": {"this_property": ["r²SCAN single point with electric field gradients, 2 runs (14 atoms): 19 s (675 k-points) and 19 s (288 k-points) on 16 vCPUs.", "r²SCAN single point (14 atoms, 288 k-points): 13 s on 16 vCPUs (AMD EPYC).", "Together these used 14 vCPU-minutes."]}}